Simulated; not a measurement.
{"formula": "AgMoO2(PO4)", "space_group": "P2_1/c", "property": "point defect", "of": {"defect": "Mo vacancy", "site": ["Mo", "4e", 0.1438, 0.1014, 0.8851]}, "method": {"name": "r²SCAN supercell at one k-point, searched from several starting structures in PBEsol, corrected for its size, and set against HSE06's band edges", "program": "VASP 6.6.1, with our DFT code for the band edges and the permittivity, and pydefect 0.10.1 for the correction"}, "notes": ["The remaining notes are on the crystal's structure and ground state.", "r²SCAN puts Cu's and Ag's filled d levels too high, so such a compound's gap is typically 0.8 to 1.5 eV too narrow, and can close."], "caution": "Some of these results are doubtful; see the notes after them.", "structure": {"cell": {"a": 6.346, "b": 11.924, "c": 13.408, "beta": 115.66}, "sites": [["Ag", "4e", 0.0829, 0.213, 0.1255], ["Ag", "4e", 0.3725, 0.7019, 0.8587], ["Mo", "4e", 0.1438, 0.1014, 0.8851], ["Mo", "4e", 0.3759, 0.6019, 0.1311], ["P", "4e", 0.1897, 0.1129, 0.4356], ["P", "4e", 0.3663, 0.5414, 0.6233], ["O", "4e", 0.0373, 0.1644, 0.7556], ["O", "4e", 0.0626, 0.5683, 0.1208], ["O", "4e", 0.1072, 0.9613, 0.8581], ["O", "4e", 0.1492, 0.6164, 0.5959], ["O", "4e", 0.1957, 0.2374, 0.4656], ["O", "4e", 0.2741, 0.6752, 0.0078], ["O", "4e", 0.2918, 0.0704, 0.0624], ["O", "4e", 0.2955, 0.096, 0.3526], ["O", "4e", 0.3342, 0.0509, 0.5429], ["O", "4e", 0.444, 0.7037, 0.2316], ["O", "4e", 0.4765, 0.1083, 0.9174], ["O", "4e", 0.4961, 0.5248, 0.7476]], "relaxed_in": "r²SCAN", "starting_structure": "a calculated one from the Materials Project"}, "values": {"stable_charges": null, "transition_levels": null, "formation_energy_with_fermi_level_at_valence_band_top_eV": null, "formation_energy_with_fermi_level_in_mid_gap_eV": null}, "ground_state": {"method": "r²SCAN", "program": "our DFT code", "energy_above_hull_meV_per_atom": 0, "magnetic_order": "none"}, "notes_on_the_results": {"notes": ["Charges from +2 to −6 were calculated, in a supercell of 144 atoms whose images lie 12.7 Å apart. There, at one mean-value k-point, away from Γ, VASP relaxed 79 defect structures with PBEsol, and then, with r²SCAN, the best at each charge that the defect held. A relaxation stops, often at its first step in the second functional, once it is predicted to gain under 4 meV more in the first or 8 meV in the second, and that gain is counted. One that runs out of steps may have up to 50 meV left. The size correction (after Kumagai and Oba) uses a static permittivity of 12.9 to 18.3 by axis. Of two sites it is on the one that is lowest at a charge of −6, by 1.03 eV in PBEsol. Its other charges were started only there, and on another site its levels may differ.", "The band edges are HSE06's, by our DFT code, 3.4 eV apart. Aligned by the mean electrostatic potential, HSE06's valence-band top lies 0.84 eV below r²SCAN's, and its conduction-band bottom 0.37 eV above r²SCAN's, whose gap is 2.15 eV with the supercell's settings. Unless it is said below, a deep level stays put while those edges move, so its depth changes by that edge's shift.", "The defect's levels aren't settled, since at a charge of 0 and −4 a run didn't finish or didn't settle.", "The study goes on without counting those runs of the defect, so none of the numbers below is settled. That leaves no calculated state at a charge of −4, though one there may be stable. It may lie far lower, so any formation energy below may be far too high, and any charge beyond those that were calculated is a guess. As the Fermi level rises through the gap, the defect's charge goes from 0 to −1, then −2, then −3. (0/−1) lies 0.93 eV above the valence-band top and 2.42 eV below the conduction-band bottom. (−1/−2) lies 2.08 eV above the valence-band top and 1.27 eV below the conduction-band bottom. (−2/−3) lies 3.04 eV above the valence-band top and 0.32 eV below the conduction-band bottom.", "At a charge of −3, with one unpaired electron and 81% of the atoms' spin on one O and two Ag, one Ag atom nearby moves 4.1 Å, into the empty site, and then has 4 O at 2.00 to 2.12 Å. At a charge of −2, with two unpaired electrons and 79% of the atoms' spin on two O and one Ag, one Ag atom nearby moves 3.8 Å, into the empty site, and then has 4 O at 2.10 to 2.21 Å, and two O have formed a bond of 1.31 Å. At a charge of −1, with one unpaired electron and 57% of the atoms' spin on two O, one Ag atom nearby moves 3.9 Å, into the empty site, and then has 4 O at 2.01 to 2.06 Å, and two O have formed a bond of 1.30 Å. At a charge of 0, one Ag atom nearby moves 3.9 Å, into the empty site, and then has 4 O at 2.01 to 2.05 Å, and two O have formed a bond of 1.31 Å.", "Formation energy, not settled: 4.52 eV with the Fermi level in mid-gap (5.26 eV at the valence-band top and 1.25 eV at the conduction-band bottom), under the conditions of growth that favour the defect most, with a chemical potential, counted from the element at 0 K, of −5.38 eV for Mo, in equilibrium with O₂ gas at 1000 K and 1 bar and solid AgPO₃ from the Materials Project. Under the conditions that favour it least, it costs 1.55 eV more.", "At a charge of −2 the defect can capture a hole from the valence-band top, which frees 2.08 eV. Its luminescence isn't settled, since its levels aren't, so these numbers are only for information. The atoms then move, by 6.0 amu^½ Å in mass-weighted distance, and give 0.64 eV to phonons, so the emission peaks at 1.45 eV. Of that relaxation, 0.25 eV is the correction for the cell's size, mostly for the ions' polarisation beyond it. The motion and its forces are only those within the cell. By the forces that set off that motion, the phonons' mean energy is 71 meV, and so the Huang–Rhys factor is 9.0. That makes the band 0.50 eV wide at half its height in the cold, and 0.53 eV at 300 K. The two states' parabolas cross 0.82 eV up, which is the classical barrier to capture without light. Any error in HSE06's gap passes into these energies.", "At a charge of 0 at least one starting structure didn't settle, or rearranged the whole cell, and is left out. At a charge of −4 or above, the vacancy's holes can bond the anions around it in many ways. So further starting structures brought those anions together, or moved one towards the empty site. The most promising new structures, if any, were also relaxed in r²SCAN, and count where it finds them clearly lower. A still lower one isn't ruled out.", "Each charge's spin was chosen at a k-point that splits degenerate levels, and in PBEsol unless another came close there, so a higher one may be the true one. At a charge of −3, −2, −1 and 0 it has in effect become Ag on Mo's site beside a vacancy of Ag. No barrier to that change was calculated, so a plain vacancy may persist, with other levels. Only the nearest neighbours are listed, so longer bonds may be left out."], "on_the_method": {"known_error": "This sort of defect wasn't checked systematically, but donors' levels deeper than 0.1 eV were 0.4 eV from measured ones on average, and anion vacancies' 0.6 eV; formation energies were 0.5 eV off for Schottky and Frenkel pairs, nearly all in halides, and a like calculation of neutral oxygen vacancies was 0.8 eV off."}}, "run_times": {"this_property": ["Our DFT code, r²SCAN single point (72 atoms, 12 k-points): 20 s on 16 vCPUs (Intel Xeon).", "Our DFT code, HSE06 single point with band energies (72 atoms, 6 k-points, bands at 1 k-point): 4.4 min on 32 vCPUs (Intel Xeon).", "Our DFT code, r²SCAN single point with band energies (72 atoms, 24 k-points, bands at 4 k-points): 16 s on 16 vCPUs (AMD EPYC).", "Our DFT code, r²SCAN DFPT Γ-point phonons, permittivity and Born charges with their ground state (72 atoms, 20 k-points, further k-points of its own for the field's response): 19 min on 16 vCPUs (Intel Xeon).", "pydefect, finite-size charge corrections, 82 runs: 1 to 3 s each on 4 vCPUs, summing to 3.1 min.", "Its runs, timed or not, include those on the perfect crystal, and any on an element, but not those behind its hull of competing phases."]}}